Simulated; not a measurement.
{"formula": "AsOF3", "space_group": "P1", "property": "Pockels effect", "method": {"name": "r²SCAN perturbation theory for χ⁽²⁾, the Raman tensors and the Born charges, and r²SCAN+rVV10 finite displacements for the vibrations at Γ, in a clamped cell at 0 K and at low optical frequency", "program": "The DFT code, with our own scripts for combining those by Veithen, Gonze and Ghosez's formula", "known_error": "In our tests on ten bulk crystals with gaps over 1.5 eV in r²SCAN, a main entry was typically 16% from the measured one and 0.6 to 1.3 times it, but three or four times off against films of AlN and GaN, and other entries were rougher."}, "notes": ["r is in Voigt's notation, with x along a and y in the plane of a and b. Symmetry gives the entries that aren't listed, and all change sign in the inverted crystal.", "Each largest value is over all polarisations of the light and directions of the field. The field's sense, which isn't given, is the one that makes r positive, and its parts' signs follow that.", "A field E changes the refractive index n by −n³rE/2.", "The electrons' and the ions' parts are given for the six largest entries only.", "The remaining notes are on the crystal's structure and ground state.", "The gap of a halide in r²SCAN+rVV10 is typically 25 to 35% too narrow, by our tests."], "caution": "The crystal's structure or ground state is in some doubt; see the notes after the results.", "values": {"largest_r_pm_per_V": 3.04, "largest_n3r_pm_per_V": 12.3, "largest_n3r_over_the_permittivity_along_the_field_pm_per_V": 2.15, "of_the_largest_r": {"light_polarised": "at θ = 76° from z and φ = −8° from x", "field": "at θ = 81° from z and φ = −9° from x", "electrons_part_pm_per_V": 1.79, "ions_part_pm_per_V": 1.25, "clamped_permittivity_along_the_field": 6.41, "vibrations_that_give_most": [{"frequency_cm-1": 252, "part_pm_per_V": 0.82, "kinetic_energy": "74% on F and 18% on As"}, {"frequency_cm-1": 177, "part_pm_per_V": 0.45, "kinetic_energy": "65% on F, 19% on As and 16% on O"}]}, "of_the_largest_n3r_over_the_permittivity": {"light_polarised": "at θ = 83° from z and φ = −4° from x", "field": "at θ = 68° from z and φ = −46° from x", "refractive_index": 1.599, "r_pm_per_V": 2.41, "electrons_part_pm_per_V": 1.41, "ions_part_pm_per_V": 1.01, "clamped_permittivity_along_the_field": 4.58, "vibrations_that_give_most": [{"frequency_cm-1": 252, "part_pm_per_V": 0.53, "kinetic_energy": "74% on F and 18% on As"}, {"frequency_cm-1": 80, "part_pm_per_V": 0.44, "kinetic_energy": "73% on F and 18% on O"}]}, "r_pm_per_V": {"r11": -2.59, "r22": 1.47, "r51": -1.09, "r33": 0.95, "r31": 0.82, "r13": -0.74, "r42": 0.68, "r12": 0.54, "r61": 0.51, "r63": -0.28, "r21": 0.21, "r53": 0.17, "r23": 0.15, "r52": -0.14, "r41": -0.14, "r32": 0.1, "r62": -0.07, "r43": 0.06}, "electrons_parts_pm_per_V": {"r11": -1.75, "r22": 0.33, "r51": -0.19, "r33": -0.15, "r31": 0.38, "r13": -0.15}, "ions_parts_pm_per_V": {"r11": -0.84, "r22": 1.14, "r51": -0.9, "r33": 1.1, "r31": 0.43, "r13": -0.59}, "refractive_indices_for_light_polarised": {"at θ = 81° from z and φ = −89° from x": 1.463, "at θ = 9° from z and φ = 77° from x": 1.494, "at θ = 88° from z and φ = −179° from x": 1.604}}, "structure": {"cell": {"a": 5.243, "b": 5.217, "c": 5.27, "alpha": 87.98, "beta": 89.53, "gamma": 118.24}, "sites": [["As", "1a", 0, 0, 0], ["As", "1a", 0.4631, 0.8789, 0.6945], ["O", "1a", 0.1859, 0.7917, 0.8968], ["O", "1a", 0.6999, 0.7674, 0.7862], ["F", "1a", -0.1579, 0.7373, 0.237], ["F", "1a", 0.2812, 0.2141, 0.1847], ["F", "1a", 0.6341, 0.2287, 0.5958], ["F", "1a", 0.3281, 0.7146, 0.4262], ["F", "1a", 0.7966, 0.168, 0.0846], ["F", "1a", 1.1552, 0.2447, 0.7416]], "relaxed_in": "r²SCAN+rVV10", "starting_structure": "a guess, made by putting other elements into another crystal's structure, and relaxing or resizing it with learned potentials"}, "ground_state": {"method": "r²SCAN+rVV10", "program": "dft", "energy_above_hull_meV_per_atom": 6, "magnetic_order": "none"}, "notes_on_the_results": {"notes": ["The electrons' response keeps r²SCAN's own gap, which is about 4.5 eV on its k-mesh, though a mesh can miss the band edges. The cell is clamped, as above its acoustic resonances, so the part that a piezoelectric strain adds is left out.", "The product n³r is largest for about the same light and field as r.", "The remaining notes are on the crystal's structure and ground state.", "The crystal's relaxation moved far from the starting structure.", "The crystal lies 6 meV per atom above another structure of this formula, one from our own calculations in space group P-1, made of separate As₄O₄F₁₂ molecules."]}, "run_times": {"this_property": ["r²SCAN DFPT Raman tensors and χ⁽²⁾ with their ground state (10 atoms, 3×3×3 k-mesh, 5×5×5 k-mesh for the density and further k-points of its own for the field's response): 57 s on 16 vCPUs (AMD EPYC).", "r²SCAN+rVV10 finite-difference Γ-point phonons with their ground state (10 atoms, 90 k-points): 97 s on 16 vCPUs (AMD EPYC).", "r²SCAN DFPT permittivity and Born charges with their ground state (10 atoms, 90 k-points, further k-points of its own for the field's response): 23 s on 16 vCPUs (AMD EPYC).", "Together these used 47 vCPU-minutes."]}}